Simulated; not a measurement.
{"formula": "YAs", "space_group": "Fm-3m", "property": "optical response and colour of a metal", "method": {"name": "r²SCAN", "program": "dft", "known_error": "In our tests on 21 metals, its reflectance near 633 nm missed the measured one by 4 percentage points in the median, but by 19 to 28 in copper, TiN and AuAl₂, and in an earlier test by 38 in VN."}, "notes": ["The spectrum is that of independent particles, without local fields or spin–orbit coupling. The free electrons' damping isn't calculated, but taken as 0.1 eV. The transitions between bands are smeared by 0.1 eV, and their lifetimes, which would smooth peaks and dips, are left out.", "A reflectance is a flat surface's at normal incidence, and the colour is that of its mirror reflection in daylight. They and ε are means over polarisations. The film is free-standing and has that mean ε, and the sunlight is AM1.5G. The sphere is far smaller than the wavelength, and a value for a range is a mean over photon energy.", "The lowest plasmon is taken as the first energy at which ε₁ rises through zero with an ε₂ under 2, or under 5 if that zero is sharp. The strongest peak of energy loss can lie far higher. Over 8 eV ε₁ often grazes zero, so the plasmon can be many eV wide, and another zero could have counted. Its energy hasn't been tested against measurement."], "values": {"unscreened_plasma_energy_of_free_electrons_eV": 1.74, "lowest_plasmon_eV": 10.83, "interband_onset_eV": null, "reflectance_percent": {"450 nm": 35, "550 nm": 35, "633 nm": 37, "650 nm": 38}, "permittivity_at_633_nm": {"ε1": 8.4, "ε2": 11}, "interband_ε2": {"0.5 eV": 0.78, "0.75 eV": 0.2, "1 eV": 5.0, "1.25 eV": 9.9, "1.5 eV": 13, "2 eV": 10, "3 eV": 9.5, "5 eV": 9.4}, "colour_CIELAB": {"L*": 66, "a*": 1, "b*": 0, "C*": 1}, "sunlight_absorbed_by_an_opaque_piece_percent": 63, "daylight_through_a_10_nm_film_percent": 40, "absorption_of_a_small_sphere_in_water_um2_per_um3": {"400 to 700 nm": 12, "700 to 1350 nm": 3.7}, "mean_interband_ε2_from_800_to_2500_nm": 5.7}, "structure": {"cell": {"a": 5.825}, "sites": [["Y", "4a", 0, 0, 0], ["As", "4b", 0.5, 0.5, 0.5]], "relaxed_in": "r²SCAN", "starting_structure": "a measured one from the Crystallography Open Database"}, "ground_state": {"method": "r²SCAN", "program": "dft", "energy_above_hull_meV_per_atom": 0, "magnetic_order": "none"}, "notes_on_the_results": {"notes": ["The mean ε₁ first rises through zero at 0.46 eV, but with an ε₂ of 4.0 that is too damped to count as a plasmon. With such a loss a zero counts only if its width is under a fifth of its energy, and this one's is 0.12 eV, which depends on the assumed damping. The lowest zero that is sharp, or has little loss, is the plasmon at 10.83 eV.", "Up to 8 eV, the mean ε₂ of the transitions between bands has local peaks of 13 at 1.6 eV and 8.7 at 7.8 eV. It is already over 1 at 0.3 eV, the lowest energy that is looked at, so no onset is given. But it falls under 1 higher up. Counting only energies below 5 eV, it stays there longest from 0.48 eV, and that stretch ends at 0.85 eV. A clear window, in which it stays under 1 just above the plasmon, is looked for only where the plasmon lies under 5 eV.", "The absorption of a small sphere of it in water has no strong, clear peak between 0.5 and 5 eV, but rises to 43 μm² per μm³ by 5 eV. The sphere's plasmon needs ε₁ near −3.5 and a small ε₂."]}, "run_times": {"this_property": ["r²SCAN single point with independent-particle optics (2 atoms, 11×11×11 k-mesh, 20 empty bands): 10 s on 4 vCPUs (AMD EPYC)."]}}